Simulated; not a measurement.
{"formula": "La3Mg2Ga9", "space_group": "Immm", "property": "optical response and colour of a metal", "method": {"name": "r²SCAN", "program": "dft", "known_error": "In our tests on 21 metals, its reflectance near 633 nm missed the measured one by 4 percentage points in the median, but by 19 to 28 in copper, TiN and AuAl₂, and in an earlier test by 38 in VN."}, "notes": ["The spectrum is that of independent particles, without local fields or spin–orbit coupling. The free electrons' damping isn't calculated, but taken as 0.1 eV. The transitions between bands are smeared by 0.1 eV, and their lifetimes, which would smooth peaks and dips, are left out.", "A reflectance is a flat surface's at normal incidence, and the colour is that of its mirror reflection in daylight. They and ε are means over polarisations. The film is free-standing and has that mean ε, and the sunlight is AM1.5G. The sphere is far smaller than the wavelength, and a value for a range is a mean over photon energy. The dip is the lowest clear local minimum from 390 to 750 nm, and its place is only rough.", "r²SCAN misplaces the f levels of La, so the transitions from or to them are unreliable.", "The lowest plasmon is taken as the first energy at which ε₁ rises through zero with an ε₂ under 2, or under 5 if that zero is sharp. The strongest peak of energy loss can lie far higher. Over 8 eV ε₁ often grazes zero, so the plasmon can be many eV wide, and another zero could have counted. Its energy hasn't been tested against measurement."], "structure": {"cell": {"a": 4.352, "b": 10.028, "c": 13.486}, "sites": [["La", "2a", 0, 0, 0], ["La", "4i", 0, 0, 0.3101], ["Mg", "4h", 0, 0.2096, 0.5], ["Ga", "2d", 0.5, 0, 0.5], ["Ga", "8l", 0, 0.2721, 0.1446], ["Ga", "8l", 0, 0.3687, 0.3346]], "relaxed_in": "r²SCAN", "starting_structure": "a calculated one from the Alexandria database"}, "values": {"unscreened_plasma_energy_of_free_electrons_eV": 3.18, "least_unscreened_plasma_energy_over_polarisations_eV": 2.65, "polarisation_of_plasmon_and_onset": "along b", "lowest_plasmon_eV": 13.31, "interband_onset_eV": null, "reflectance_percent": {"450 nm": 60, "550 nm": 61, "633 nm": 60, "650 nm": 60}, "permittivity_at_633_nm": {"ε1": -0.92, "ε2": 28}, "dip_in_reflectance": {"wavelength_nm": 410, "reflectance_percent": 59}, "interband_ε2": {"0.5 eV": 98, "0.75 eV": 56, "1 eV": 43, "1.25 eV": 38, "1.5 eV": 33, "2 eV": 28, "3 eV": 19, "5 eV": 6.7}, "plasmonic_quality_−ε1/ε2_at_633_nm": 0.03, "colour_CIELAB": {"L*": 82, "a*": 0, "b*": 0, "C*": 1}, "sunlight_absorbed_by_an_opaque_piece_percent": 37, "daylight_through_a_10_nm_film_percent": 16, "width_of_hyperbolic_range_eV": 0.0, "absorption_of_a_small_sphere_in_water_um2_per_um3": {"400 to 700 nm": 11, "700 to 1350 nm": 4.0}, "mean_interband_ε2_from_800_to_2500_nm": 49}, "ground_state": {"method": "r²SCAN", "program": "dft", "energy_above_hull_meV_per_atom": 32, "magnetic_order": "none"}, "notes_on_the_results": {"notes": ["The free electrons' plasma energy is 3.18 eV (3.4 along a, 3.5 along b and 2.6 along c). The plasmon is given for light polarised along b, where the crystal conducts best. With the transitions between bands, the lowest plasmon lies at 13.31 eV, where that polarisation's ε₁ rises through zero and ε₂, with the free electrons' part, is 0.15.", "For light polarised along b, the ε₂ of the transitions between bands is already over 1 at 0.3 eV, the lowest energy that is looked at, so no onset is given. A clear window, in which it stays under 1 just above the plasmon, is looked for only where the plasmon lies under 5 eV.", "At 633 nm, by axis, ε is 0.46 + 32i along a, −4.9 + 26i along b and 1.7 + 28i along c. Depending on the polarisation, it reflects 61% along a, 61% along b and 58% along c, a contrast of 3 points.", "The absorption of a small sphere of it in water has no strong, clear peak between 0.5 and 5 eV, but rises to 71 μm² per μm³ by 5 eV. The sphere's plasmon needs ε₁ near −3.5 and a small ε₂.", "From 0.76 eV to 2.05 eV, ε₁ is negative for one polarisation and positive for another, and that is the widest of several such stretches. But to count as hyperbolic it has to be larger in size than ε₂ in both, and no such range is 0.05 eV wide. Within that stretch it comes nearest at 1.23 eV, where ε is 10 + 36i along a, −12 + 44i along b and −0.02 + 37i along c."]}, "run_times": {"this_property": ["r²SCAN single point with independent-particle optics (14 atoms, 288 k-points, 144-point k-mesh for the optics, 206 bands, k·p interpolation between the k-points): 60 s on 16 vCPUs (AMD EPYC)."]}}